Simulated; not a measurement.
{"formula": "Ba2MnPt4Ga3", "space_group": "P-4m2", "property": "relaxed structure and formation energy", "method": {"name": "r²SCAN", "program": "our DFT code", "known_error": "On magnetic metals in our tests, it missed measured formation enthalpies by 0.08 eV per atom and volumes by 2% on average. Its competing phases and elements may have used any of our builds. Put on one zero, their energies agreed within 0.13 meV per atom in nine of ten, but about one magnetic run in fifty ended in another state."}, "notes": ["A learned potential took the relaxation's first steps, and DFT finished it. No distortion of lower symmetry was looked for, except any that an order of spins or orbitals brings, so the crystal may be unstable against one.", "The values with spin–orbit coupling rest on a further run, with no atom moved and the spins started along c. All the others leave it out. In our tests on six compounds, our DFT code and VASP differed by 0.01 eV per atom on average in the coupling's effect on the formation energy.", "The hull is built from a list of measured and predicted phases of these elements, in the same method. Most of those were relaxed by a learned potential and then loosely by DFT, which in a few left the potential's cell as it was.", "In our tests the cohesive energies of 22 transition metals missed by 0.4 eV per atom on average, and a compound carries its elements' errors in proportion.", "The states at the Fermi level are averaged over about 0.1 eV.", "A label such as Pt1 counts that element's sites, in the structure's order.", "Our list of phases has no other structure of this formula, so none was compared.", "r²SCAN can give a metal moments that are too large, or that the real one lacks, and can choose the wrong order."], "values": {"formation_energy_eV_per_atom": -0.82, "energy_above_hull_meV_per_atom": 68, "cohesive_energy_eV_per_atom": 4.67, "band_gap_eV": 0.0, "states_at_fermi_level_per_eV_per_atom": 0.44, "unenhanced_sommerfeld_coefficient_mJ_per_K2_per_mol_of_atoms": 1.04, "density_g_per_cm3": 10.37, "volume_Å3_per_atom": 21.13, "magnetic_order": "antiferromagnetic", "kind_of_order_is_decided_in_this_method": true, "net_moment_μB_per_formula_unit": 0.0, "formation_energy_with_spin_orbit_eV_per_atom": -0.79, "band_gap_with_spin_orbit_eV": 0.0, "states_at_fermi_level_with_spin_orbit_per_eV_per_atom": 0.48, "dimensions_of_bonding": 3, "is_polar": false, "nearest_neighbours_Å": {"Pt–Ga": 2.56, "Mn–Pt": 2.62, "Ba–Pt": 3.42}, "neighbours": {"Ba": "8 Pt (4 at 3.42 and 4 at 3.43 Å), 6 Ga (4 at 3.44 and 2 at 3.49 Å) and 2 Mn at 3.49 Å", "Mn": "4 Pt at 2.62 Å, 4 Ga at 3.17 Å and 4 Ba at 3.49 Å", "Pt1 and Pt2": "4 Ga at 2.56 Å, 4 Pt at 3.17 Å and 4 Ba at 3.42 Å", "Pt3": "2 Mn at 2.62 Å, 3 Ga (2 at 2.62 and 1 at 2.67 Å) and 4 Ba at 3.43 Å", "Ga1": "4 Pt at 2.62 Å, 4 Mn at 3.17 Å and 4 Ba at 3.49 Å [distorted cuboctahedron]", "Ga2": "5 Pt (4 at 2.56 and 1 at 2.67 Å) and 4 Ba at 3.44 Å"}, "lowest_mixture_of_other_formulas": [{"formula": "BaPt2Ga2", "space_group": "P2_1/c", "share_of_atoms": 0.5, "formation_energy_eV_per_atom": -0.92, "structure_is_from": "the Materials Project"}, {"formula": "BaPtGa", "space_group": "P2_13", "share_of_atoms": 0.3, "formation_energy_eV_per_atom": -0.92, "structure_is_from": "OQMD"}, {"formula": "MnPt", "space_group": "P4/mmm", "share_of_atoms": 0.2, "formation_energy_eV_per_atom": -0.76, "structure_is_from": "the Materials Project"}], "energy_above_that_mixture_meV_per_atom": 68}, "structure": {"cell": {"a": 4.484, "c": 10.508}, "sites": [["Ba", "2g", 0, 0.5, 0.2548], ["Mn", "1a", 0, 0, 0], ["Pt", "1c", 0.5, 0.5, 0.5], ["Pt", "1d", 0, 0, 0.5], ["Pt", "2g", 0, 0.5, 0.8709], ["Ga", "1b", 0.5, 0.5, 0], ["Ga", "2g", 0, 0.5, 0.6171]], "relaxed_in": "r²SCAN", "before_relaxation": {"source": "a calculated one from the Alexandria database", "space_group": "P-4m2", "cell": {"a": 4.505, "c": 10.621}, "sites": [["Ba", "2g", 0, 0.5, 0.2542], ["Mn", "1a", 0, 0, 0], ["Pt", "1c", 0.5, 0.5, 0.5], ["Pt", "1d", 0, 0, 0.5], ["Pt", "2g", 0, 0.5, 0.8688], ["Ga", "1b", 0.5, 0.5, 0], ["Ga", "2g", 0, 0.5, 0.6191]]}}, "notes_on_the_results": {"notes": ["The formation energy is relative to bcc Ba, antiferromagnetic δ-Mn (lower in r²SCAN than its usual form), fcc Pt and α-Ga."]}, "run_times": {"relaxation_and_ground_state": ["The learned potential PET-OMat, first guess at the structure, which DFT may not use (10 atoms): 7 s on 4 vCPUs (AMD EPYC).", "Our DFT code, r²SCAN single point, 2 runs (10 atoms, spin-polarised): 16 s (75 k-points) and 27 s (256 k-points, light settings) on 4 vCPUs (AMD EPYC).", "Our DFT code, r²SCAN single point, 7 runs (spin-polarised): from 13 s (10 atoms, 432 k-points) to 43 s (20 atoms, 216 k-points) on 16 vCPUs (AMD EPYC), summing to 2.8 min.", "Our DFT code, r²SCAN relaxation, 3 runs (spin-polarised): from 19 s (10 atoms, 192 k-points, 6 steps) to 43 s (20 atoms, 100 k-points, 6 steps) on 16 vCPUs (AMD EPYC), summing to 93 s.", "Our DFT code, r²SCAN single point with band energies (20 atoms, 216 k-points, bands at 65 k-points, spin-polarised): 84 s on 16 vCPUs (AMD EPYC).", "Our DFT code, r²SCAN single point with density of states (20 atoms, 75 k-points, 600-point k-mesh for the density of states, spin-polarised): 37 s on 16 vCPUs (AMD EPYC).", "Our DFT code, r²SCAN+SOC single point with density of states (20 atoms, 75 k-points, 600-point k-mesh for the density of states): 1.7 min on 16 vCPUs (AMD EPYC).", "Together these used 2.2 vCPU-hours."]}}